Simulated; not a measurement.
{"series": "A molecule breaks one of a surface atom's bonds (the etchant: HF; the surface: α-cristobalite SiO₂(101) with 4.9 Si–H per nm²; the site: 1; the bond: to *O (a back bond); the atom's end groups: H; the atom's bonds to the solid: 3)", "what_changes": "the proton's relay", "about": "These values are gathered from the members' own records, and the series may have further members that aren't given here. A pair of members is compared in the methods that have both. The methods disagree on it if two put it in opposite orders, each by more than any stated margin, and it's otherwise too close to tell if one is within that margin. Signs are counted likewise. A percentage is null where the mean size is within the margin. Agreement between methods doesn't show that they're right.", "quantities": [{"quantity": "the barrier from the lowest earlier minimum on the surface to the saddle, in eV", "methods_and_checks": ["Plane-wave PAW DFT on slabs in VASP 6.6.1, with no zero-point terms. A learned potential proposed the structures, r²SCAN+rVV10 converged them, and any other method is a single point on those. Where 17 saddles from the same search were set against experiments, mostly for small molecules on silicon and metals, r²SCAN+rVV10's energy from the gas was off by 0.38 eV on average (70% of their mean size), and too low in 16. Against seven measured activation energies of eliminations from silanes, halodisilanes and germanes in the gas, r²SCAN+rVV10 with zero-point terms was off by 0.18 eV on average (8%), and missed our mark on the changes between like reactions (0.28 eV off, or about 100% of their mean size). On those molecules ωB97M-V (7%) and CCSD(T) (5%) met our marks. The highest step of one atom's removal didn't predict the measured activation energies of eight whole etches of Si and SiO₂, and missed our mark. Three of those, all by halogens or their atoms, had a stage for which no path to a stable product was found, and the other five were off by 0.8 eV on average (about 80%). These checks, and any counts of repeated searches, are from calculations in our DFT code, another code. The quickest 26 of 28 steps that were searched afresh in both codes had the same sort of outcome, though in one a search found only a part of the path. Their r²SCAN+rVV10 barriers and other energies differed by a mean 0.018 eV (under 2%), and by at most 0.05 eV but for two reaction energies (0.13 and 0.28 eV), whose searches probably found different products. The other 2 weren't compared. RPBE has no dispersion term, so can put a state that dispersion binds, as it does a large adsorbed molecule, far too high. The methods' agreement is therefore also counted without it. A value “on a cluster” is a hybrid's on the slab, corrected to the named method on a cluster that is cut from it, and so isn't independent of that hybrid's."], "members": [{"member": "HF", "r²SCAN+rVV10": 0.85, "CCSD(T) on a cluster": 1.09, "HSE06-D3(BJ)": 0.96, "rev-vdW-DF2": 0.81, "RPBE": 1.02, "ωB97M-V on a cluster": 0.95}, {"member": "H₂O", "r²SCAN+rVV10": 0.78, "CCSD(T) on a cluster": 1.06, "HSE06-D3(BJ)": 0.95, "rev-vdW-DF2": 0.78, "RPBE": 1.15, "ωB97M-V on a cluster": 0.96}, {"member": "NH₃", "note": "Only a later part of the step has a saddle."}, {"member": "none", "r²SCAN+rVV10": 1.15, "CCSD(T) on a cluster": 1.32, "HSE06-D3(BJ)": 1.19, "rev-vdW-DF2": 1.07, "RPBE": 1.17, "ωB97M-V on a cluster": 1.2}], "agreement": {"margin": 0.03, "all methods but CCSD(T) on a cluster and RPBE and ωB97M-V on a cluster": {"on_each_member's_sign": {"agree": 3, "disagree": 0}, "on_each_pair's_order": {"agree": 2, "disagree": 0, "too_close_to_tell": 1}}, "all methods": {"on_each_member's_sign": {"agree": 3, "disagree": 0}, "on_each_pair's_order": {"agree": 1, "disagree": 1, "too_close_to_tell": 1}}, "HSE06-D3(BJ) against r²SCAN+rVV10": {"on_each_member's_sign": {"agree": 3, "disagree": 0}, "on_each_pair's_order": {"agree": 2, "disagree": 0, "too_close_to_tell": 1}, "mean_difference": 0.107, "mean_absolute_difference_as_percent_of_the_mean_size": 11.5, "mean_absolute_difference_in_changes_between_members_as_percent_of_their_mean_size": 35.1}, "rev-vdW-DF2 against r²SCAN+rVV10": {"on_each_member's_sign": {"agree": 3, "disagree": 0}, "on_each_pair's_order": {"agree": 2, "disagree": 0, "too_close_to_tell": 1}, "mean_difference": -0.04, "mean_absolute_difference_as_percent_of_the_mean_size": 4.3, "mean_absolute_difference_in_changes_between_members_as_percent_of_their_mean_size": 21.6}, "CCSD(T) on a cluster against r²SCAN+rVV10": {"on_each_member's_sign": {"agree": 3, "disagree": 0}, "on_each_pair's_order": {"agree": 2, "disagree": 0, "too_close_to_tell": 1}, "mean_difference": 0.23, "mean_absolute_difference_as_percent_of_the_mean_size": 24.8, "mean_absolute_difference_in_changes_between_members_as_percent_of_their_mean_size": 29.7}, "RPBE against r²SCAN+rVV10": {"on_each_member's_sign": {"agree": 3, "disagree": 0}, "on_each_pair's_order": {"agree": 1, "disagree": 1, "too_close_to_tell": 1}, "mean_difference": 0.187, "mean_absolute_difference_as_percent_of_the_mean_size": 20.1, "mean_absolute_difference_in_changes_between_members_as_percent_of_their_mean_size": 94.6}, "ωB97M-V on a cluster against r²SCAN+rVV10": {"on_each_member's_sign": {"agree": 3, "disagree": 0}, "on_each_pair's_order": {"agree": 2, "disagree": 0, "too_close_to_tell": 1}, "mean_difference": 0.11, "mean_absolute_difference_as_percent_of_the_mean_size": 11.9, "mean_absolute_difference_in_changes_between_members_as_percent_of_their_mean_size": 35.1}}}, {"quantity": "the largest rise on the whole way from the reactants to the products, any desorption included, in eV", "methods_and_checks": ["Plane-wave PAW DFT on slabs in VASP 6.6.1, with no zero-point terms. A learned potential proposed the structures, r²SCAN+rVV10 converged them, and any other method is a single point on those. Where 17 saddles from the same search were set against experiments, mostly for small molecules on silicon and metals, r²SCAN+rVV10's energy from the gas was off by 0.38 eV on average (70% of their mean size), and too low in 16. Against seven measured activation energies of eliminations from silanes, halodisilanes and germanes in the gas, r²SCAN+rVV10 with zero-point terms was off by 0.18 eV on average (8%), and missed our mark on the changes between like reactions (0.28 eV off, or about 100% of their mean size). On those molecules ωB97M-V (7%) and CCSD(T) (5%) met our marks. The highest step of one atom's removal didn't predict the measured activation energies of eight whole etches of Si and SiO₂, and missed our mark. Three of those, all by halogens or their atoms, had a stage for which no path to a stable product was found, and the other five were off by 0.8 eV on average (about 80%). These checks, and any counts of repeated searches, are from calculations in our DFT code, another code. The quickest 26 of 28 steps that were searched afresh in both codes had the same sort of outcome, though in one a search found only a part of the path. Their r²SCAN+rVV10 barriers and other energies differed by a mean 0.018 eV (under 2%), and by at most 0.05 eV but for two reaction energies (0.13 and 0.28 eV), whose searches probably found different products. The other 2 weren't compared. RPBE has no dispersion term, so can put a state that dispersion binds, as it does a large adsorbed molecule, far too high. The methods' agreement is therefore also counted without it. A value “on a cluster” is a hybrid's on the slab, corrected to the named method on a cluster that is cut from it, and so isn't independent of that hybrid's."], "members": [{"member": "HF", "r²SCAN+rVV10": 0.85, "CCSD(T) on a cluster": 1.09, "HSE06-D3(BJ)": 0.96, "rev-vdW-DF2": 0.85, "RPBE": 1.02, "ωB97M-V on a cluster": 0.95}, {"member": "H₂O", "note": "It includes the relay's own desorption. In r²SCAN+rVV10 its surface after the step lies 0.44 eV above the lowest product found, so a better way to the gas may need up to that much less.", "r²SCAN+rVV10": 0.86, "CCSD(T) on a cluster": 1.06, "HSE06-D3(BJ)": 0.95, "rev-vdW-DF2": 0.91, "RPBE": 1.15, "ωB97M-V on a cluster": 0.96}, {"member": "NH₃", "note": "Only a later part of the step has a saddle."}, {"member": "none", "r²SCAN+rVV10": 1.15, "CCSD(T) on a cluster": 1.32, "HSE06-D3(BJ)": 1.19, "rev-vdW-DF2": 1.07, "RPBE": 1.17, "ωB97M-V on a cluster": 1.2}], "agreement": {"margin": 0.03, "all methods but CCSD(T) on a cluster and RPBE and ωB97M-V on a cluster": {"on_each_member's_sign": {"agree": 3, "disagree": 0}, "on_each_pair's_order": {"agree": 2, "disagree": 0, "too_close_to_tell": 1}}, "all methods": {"on_each_member's_sign": {"agree": 3, "disagree": 0}, "on_each_pair's_order": {"agree": 1, "disagree": 0, "too_close_to_tell": 2}}, "HSE06-D3(BJ) against r²SCAN+rVV10": {"on_each_member's_sign": {"agree": 3, "disagree": 0}, "on_each_pair's_order": {"agree": 2, "disagree": 0, "too_close_to_tell": 1}, "mean_difference": 0.08, "mean_absolute_difference_as_percent_of_the_mean_size": 8.4, "mean_absolute_difference_in_changes_between_members_as_percent_of_their_mean_size": 23.3}, "rev-vdW-DF2 against r²SCAN+rVV10": {"on_each_member's_sign": {"agree": 3, "disagree": 0}, "on_each_pair's_order": {"agree": 2, "disagree": 0, "too_close_to_tell": 1}, "mean_difference": -0.01, "mean_absolute_difference_as_percent_of_the_mean_size": 4.5, "mean_absolute_difference_in_changes_between_members_as_percent_of_their_mean_size": 43.3}, "CCSD(T) on a cluster against r²SCAN+rVV10": {"on_each_member's_sign": {"agree": 3, "disagree": 0}, "on_each_pair's_order": {"agree": 2, "disagree": 0, "too_close_to_tell": 1}, "mean_difference": 0.203, "mean_absolute_difference_as_percent_of_the_mean_size": 21.3, "mean_absolute_difference_in_changes_between_members_as_percent_of_their_mean_size": 23.3}, "RPBE against r²SCAN+rVV10": {"on_each_member's_sign": {"agree": 3, "disagree": 0}, "on_each_pair's_order": {"agree": 1, "disagree": 0, "too_close_to_tell": 2}, "mean_difference": 0.16, "mean_absolute_difference_as_percent_of_the_mean_size": 16.8, "mean_absolute_difference_in_changes_between_members_as_percent_of_their_mean_size": 90.0}, "ωB97M-V on a cluster against r²SCAN+rVV10": {"on_each_member's_sign": {"agree": 3, "disagree": 0}, "on_each_pair's_order": {"agree": 2, "disagree": 0, "too_close_to_tell": 1}, "mean_difference": 0.0833, "mean_absolute_difference_as_percent_of_the_mean_size": 8.7, "mean_absolute_difference_in_changes_between_members_as_percent_of_their_mean_size": 16.7}}}, {"quantity": "the saddle's energy from the gas, in eV", "methods_and_checks": ["Plane-wave PAW DFT on slabs in VASP 6.6.1, with no zero-point terms. A learned potential proposed the structures, r²SCAN+rVV10 converged them, and any other method is a single point on those. Where 17 saddles from the same search were set against experiments, mostly for small molecules on silicon and metals, r²SCAN+rVV10's energy from the gas was off by 0.38 eV on average (70% of their mean size), and too low in 16. Against seven measured activation energies of eliminations from silanes, halodisilanes and germanes in the gas, r²SCAN+rVV10 with zero-point terms was off by 0.18 eV on average (8%), and missed our mark on the changes between like reactions (0.28 eV off, or about 100% of their mean size). On those molecules ωB97M-V (7%) and CCSD(T) (5%) met our marks. The highest step of one atom's removal didn't predict the measured activation energies of eight whole etches of Si and SiO₂, and missed our mark. Three of those, all by halogens or their atoms, had a stage for which no path to a stable product was found, and the other five were off by 0.8 eV on average (about 80%). These checks, and any counts of repeated searches, are from calculations in our DFT code, another code. The quickest 26 of 28 steps that were searched afresh in both codes had the same sort of outcome, though in one a search found only a part of the path. Their r²SCAN+rVV10 barriers and other energies differed by a mean 0.018 eV (under 2%), and by at most 0.05 eV but for two reaction energies (0.13 and 0.28 eV), whose searches probably found different products. The other 2 weren't compared. RPBE has no dispersion term, so can put a state that dispersion binds, as it does a large adsorbed molecule, far too high. The methods' agreement is therefore also counted without it. A value “on a cluster” is a hybrid's on the slab, corrected to the named method on a cluster that is cut from it, and so isn't independent of that hybrid's."], "members": [{"member": "HF", "r²SCAN+rVV10": 0.07, "CCSD(T) on a cluster": 0.51, "HSE06-D3(BJ)": 0.29, "rev-vdW-DF2": 0.11, "RPBE": 0.76, "ωB97M-V on a cluster": 0.32}, {"member": "H₂O", "r²SCAN+rVV10": -0.06, "CCSD(T) on a cluster": 0.37, "HSE06-D3(BJ)": 0.19, "rev-vdW-DF2": 0.02, "RPBE": 0.9, "ωB97M-V on a cluster": 0.21}, {"member": "NH₃", "note": "Only a later part of the step has a saddle."}, {"member": "none", "r²SCAN+rVV10": 0.81, "CCSD(T) on a cluster": 1.06, "HSE06-D3(BJ)": 0.92, "rev-vdW-DF2": 0.78, "RPBE": 1.12, "ωB97M-V on a cluster": 0.93}], "agreement": {"margin": 0.03, "all methods but CCSD(T) on a cluster and RPBE and ωB97M-V on a cluster": {"on_each_member's_sign": {"agree": 2, "disagree": 1}, "on_each_pair's_order": {"agree": 3, "disagree": 0}}, "all methods": {"on_each_member's_sign": {"agree": 2, "disagree": 1}, "on_each_pair's_order": {"agree": 2, "disagree": 1}}, "HSE06-D3(BJ) against r²SCAN+rVV10": {"on_each_member's_sign": {"agree": 2, "disagree": 1}, "on_each_pair's_order": {"agree": 3, "disagree": 0}, "mean_difference": 0.193, "mean_absolute_difference_as_percent_of_the_mean_size": 61.7, "mean_absolute_difference_in_changes_between_members_as_percent_of_their_mean_size": 16.1}, "rev-vdW-DF2 against r²SCAN+rVV10": {"on_each_member's_sign": {"agree": 2, "disagree": 0, "too_close_to_tell": 1}, "on_each_pair's_order": {"agree": 3, "disagree": 0}, "mean_difference": 0.03, "mean_absolute_difference_as_percent_of_the_mean_size": 16.0, "mean_absolute_difference_in_changes_between_members_as_percent_of_their_mean_size": 12.6}, "CCSD(T) on a cluster against r²SCAN+rVV10": {"on_each_member's_sign": {"agree": 2, "disagree": 1}, "on_each_pair's_order": {"agree": 3, "disagree": 0}, "mean_difference": 0.373, "mean_absolute_difference_as_percent_of_the_mean_size": 119.1, "mean_absolute_difference_in_changes_between_members_as_percent_of_their_mean_size": 21.8}, "RPBE against r²SCAN+rVV10": {"on_each_member's_sign": {"agree": 2, "disagree": 1}, "on_each_pair's_order": {"agree": 2, "disagree": 1}, "mean_difference": 0.653, "mean_absolute_difference_as_percent_of_the_mean_size": 208.5, "mean_absolute_difference_in_changes_between_members_as_percent_of_their_mean_size": 74.7}, "ωB97M-V on a cluster against r²SCAN+rVV10": {"on_each_member's_sign": {"agree": 2, "disagree": 1}, "on_each_pair's_order": {"agree": 3, "disagree": 0}, "mean_difference": 0.213, "mean_absolute_difference_as_percent_of_the_mean_size": 68.1, "mean_absolute_difference_in_changes_between_members_as_percent_of_their_mean_size": 17.2}}}, {"quantity": "the adsorption energy, in eV", "methods_and_checks": ["Plane-wave PAW DFT on slabs in VASP 6.6.1, with no zero-point terms. A learned potential proposed the structures, r²SCAN+rVV10 converged them, and any other method is a single point on those. Where 17 saddles from the same search were set against experiments, mostly for small molecules on silicon and metals, r²SCAN+rVV10's energy from the gas was off by 0.38 eV on average (70% of their mean size), and too low in 16. Against seven measured activation energies of eliminations from silanes, halodisilanes and germanes in the gas, r²SCAN+rVV10 with zero-point terms was off by 0.18 eV on average (8%), and missed our mark on the changes between like reactions (0.28 eV off, or about 100% of their mean size). On those molecules ωB97M-V (7%) and CCSD(T) (5%) met our marks. The highest step of one atom's removal didn't predict the measured activation energies of eight whole etches of Si and SiO₂, and missed our mark. Three of those, all by halogens or their atoms, had a stage for which no path to a stable product was found, and the other five were off by 0.8 eV on average (about 80%). These checks, and any counts of repeated searches, are from calculations in our DFT code, another code. The quickest 26 of 28 steps that were searched afresh in both codes had the same sort of outcome, though in one a search found only a part of the path. Their r²SCAN+rVV10 barriers and other energies differed by a mean 0.018 eV (under 2%), and by at most 0.05 eV but for two reaction energies (0.13 and 0.28 eV), whose searches probably found different products. The other 2 weren't compared. RPBE has no dispersion term, so can put a state that dispersion binds, as it does a large adsorbed molecule, far too high. The methods' agreement is therefore also counted without it. A value “on a cluster” is a hybrid's on the slab, corrected to the named method on a cluster that is cut from it, and so isn't independent of that hybrid's."], "members": [{"member": "HF", "r²SCAN+rVV10": -0.78, "CCSD(T) on a cluster": -0.58, "HSE06-D3(BJ)": -0.67, "rev-vdW-DF2": -0.7, "RPBE": -0.26, "ωB97M-V on a cluster": -0.63}, {"member": "H₂O", "r²SCAN+rVV10": -0.84, "CCSD(T) on a cluster": -0.69, "HSE06-D3(BJ)": -0.76, "rev-vdW-DF2": -0.76, "RPBE": -0.25, "ωB97M-V on a cluster": -0.74}, {"member": "NH₃", "note": "Its own record lists a doubt. Its path starts with one bond already parted, for which no saddle was located.", "r²SCAN+rVV10": -0.98, "CCSD(T) on a cluster": -0.8, "HSE06-D3(BJ)": -0.9, "rev-vdW-DF2": -0.89, "RPBE": -0.35, "ωB97M-V on a cluster": -0.85}, {"member": "none", "r²SCAN+rVV10": -0.35, "CCSD(T) on a cluster": -0.26, "HSE06-D3(BJ)": -0.26, "rev-vdW-DF2": -0.29, "RPBE": -0.04, "ωB97M-V on a cluster": -0.27}], "agreement": {"margin": 0.03, "all methods but CCSD(T) on a cluster and RPBE and ωB97M-V on a cluster": {"on_each_member's_sign": {"agree": 4, "disagree": 0}, "on_each_pair's_order": {"agree": 6, "disagree": 0}}, "all methods": {"on_each_member's_sign": {"agree": 4, "disagree": 0}, "on_each_pair's_order": {"agree": 5, "disagree": 0, "too_close_to_tell": 1}}, "HSE06-D3(BJ) against r²SCAN+rVV10": {"on_each_member's_sign": {"agree": 4, "disagree": 0}, "on_each_pair's_order": {"agree": 6, "disagree": 0}, "mean_difference": 0.09, "mean_absolute_difference_as_percent_of_the_mean_size": 12.2, "mean_absolute_difference_in_changes_between_members_as_percent_of_their_mean_size": 5.1}, "rev-vdW-DF2 against r²SCAN+rVV10": {"on_each_member's_sign": {"agree": 4, "disagree": 0}, "on_each_pair's_order": {"agree": 6, "disagree": 0}, "mean_difference": 0.0775, "mean_absolute_difference_as_percent_of_the_mean_size": 10.5, "mean_absolute_difference_in_changes_between_members_as_percent_of_their_mean_size": 4.6}, "CCSD(T) on a cluster against r²SCAN+rVV10": {"on_each_member's_sign": {"agree": 4, "disagree": 0}, "on_each_pair's_order": {"agree": 6, "disagree": 0}, "mean_difference": 0.155, "mean_absolute_difference_as_percent_of_the_mean_size": 21.0, "mean_absolute_difference_in_changes_between_members_as_percent_of_their_mean_size": 18.5}, "RPBE against r²SCAN+rVV10": {"on_each_member's_sign": {"agree": 4, "disagree": 0}, "on_each_pair's_order": {"agree": 5, "disagree": 0, "too_close_to_tell": 1}, "mean_difference": 0.512, "mean_absolute_difference_as_percent_of_the_mean_size": 69.5, "mean_absolute_difference_in_changes_between_members_as_percent_of_their_mean_size": 52.8}, "ωB97M-V on a cluster against r²SCAN+rVV10": {"on_each_member's_sign": {"agree": 4, "disagree": 0}, "on_each_pair's_order": {"agree": 6, "disagree": 0}, "mean_difference": 0.115, "mean_absolute_difference_as_percent_of_the_mean_size": 15.6, "mean_absolute_difference_in_changes_between_members_as_percent_of_their_mean_size": 12.3}}}, {"quantity": "the reaction energy, in eV", "methods_and_checks": ["Plane-wave PAW DFT on slabs in VASP 6.6.1, with no zero-point terms. A learned potential proposed the structures, r²SCAN+rVV10 converged them, and any other method is a single point on those. Where 17 saddles from the same search were set against experiments, mostly for small molecules on silicon and metals, r²SCAN+rVV10's energy from the gas was off by 0.38 eV on average (70% of their mean size), and too low in 16. Against seven measured activation energies of eliminations from silanes, halodisilanes and germanes in the gas, r²SCAN+rVV10 with zero-point terms was off by 0.18 eV on average (8%), and missed our mark on the changes between like reactions (0.28 eV off, or about 100% of their mean size). On those molecules ωB97M-V (7%) and CCSD(T) (5%) met our marks. The highest step of one atom's removal didn't predict the measured activation energies of eight whole etches of Si and SiO₂, and missed our mark. Three of those, all by halogens or their atoms, had a stage for which no path to a stable product was found, and the other five were off by 0.8 eV on average (about 80%). These checks, and any counts of repeated searches, are from calculations in our DFT code, another code. The quickest 26 of 28 steps that were searched afresh in both codes had the same sort of outcome, though in one a search found only a part of the path. Their r²SCAN+rVV10 barriers and other energies differed by a mean 0.018 eV (under 2%), and by at most 0.05 eV but for two reaction energies (0.13 and 0.28 eV), whose searches probably found different products. The other 2 weren't compared. RPBE has no dispersion term, so can put a state that dispersion binds, as it does a large adsorbed molecule, far too high. The methods' agreement is therefore also counted without it. A value “on a cluster” is a hybrid's on the slab, corrected to the named method on a cluster that is cut from it, and so isn't independent of that hybrid's. A relay comes back unchanged, so it can't change this energy. Any differences here only show which forms of the surface and the product each case's search found."], "members": [{"member": "HF", "note": "It's to the lowest product found, which is at another bond or site than the path. The path's own is +0.02 eV in r²SCAN+rVV10.", "r²SCAN+rVV10": -0.46, "HSE06-D3(BJ)": -0.32, "rev-vdW-DF2": -0.38, "RPBE": -0.11}, {"member": "H₂O", "note": "It's to the lowest product found, which is at another bond or site than the path. The path's own is +0.02 eV in r²SCAN+rVV10.", "r²SCAN+rVV10": -0.42, "HSE06-D3(BJ)": -0.28, "rev-vdW-DF2": -0.34, "RPBE": -0.07}, {"member": "NH₃", "note": "Its own record lists a doubt. It's to the lowest product found, which is at another bond or site than the path. The path's own is +0.02 eV in r²SCAN+rVV10.", "r²SCAN+rVV10": -0.42, "HSE06-D3(BJ)": -0.28, "rev-vdW-DF2": -0.34, "RPBE": -0.06}, {"member": "none", "note": "It's to the lowest product found, which is at another bond or site than the path. The path's own is +0.02 eV in r²SCAN+rVV10.", "r²SCAN+rVV10": -0.42, "HSE06-D3(BJ)": -0.28, "rev-vdW-DF2": -0.34, "RPBE": -0.07}], "agreement": {"margin": 0.03, "all methods but RPBE": {"on_each_member's_sign": {"agree": 4, "disagree": 0}, "on_each_pair's_order": {"agree": 3, "disagree": 0, "too_close_to_tell": 3}}, "all methods": {"on_each_member's_sign": {"agree": 4, "disagree": 0}, "on_each_pair's_order": {"agree": 3, "disagree": 0, "too_close_to_tell": 3}}, "HSE06-D3(BJ) against r²SCAN+rVV10": {"on_each_member's_sign": {"agree": 4, "disagree": 0}, "on_each_pair's_order": {"agree": 3, "disagree": 0, "too_close_to_tell": 3}, "mean_difference": 0.14, "mean_absolute_difference_as_percent_of_the_mean_size": 32.6, "mean_absolute_difference_in_changes_between_members_as_percent_of_their_mean_size": null}, "rev-vdW-DF2 against r²SCAN+rVV10": {"on_each_member's_sign": {"agree": 4, "disagree": 0}, "on_each_pair's_order": {"agree": 3, "disagree": 0, "too_close_to_tell": 3}, "mean_difference": 0.08, "mean_absolute_difference_as_percent_of_the_mean_size": 18.6, "mean_absolute_difference_in_changes_between_members_as_percent_of_their_mean_size": null}, "RPBE against r²SCAN+rVV10": {"on_each_member's_sign": {"agree": 4, "disagree": 0}, "on_each_pair's_order": {"agree": 3, "disagree": 0, "too_close_to_tell": 3}, "mean_difference": 0.352, "mean_absolute_difference_as_percent_of_the_mean_size": 82.0, "mean_absolute_difference_in_changes_between_members_as_percent_of_their_mean_size": null}}}]}